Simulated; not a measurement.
{"material": "amorphous Sc₀.₈Zr₀.₂O₀.₉₇N₀.₄₂ on 4H-SiC", "family": "amorphous insulators on GaN and silicon carbide", "design": {"channel": "4H-SiC", "host": "Sc", "guest": "Zr", "share": 0.2, "nitrogen": 0.3}, "what": "one cell of amorphous Sc₀.₈Zr₀.₂O₀.₉₇N₀.₄₂", "formula": "Sc36Zr9N18O45", "method": "Quenched from the melt with the learned potential PET-MAD, which also gave the vibrations, and relaxed with its cell in r²SCAN (our DFT code). The gap with vibrations is from one snapshot, so its difference from the gap at rest is noisy. A gap is at Γ. It passes over one filled level for every 20 anions, and up to as many empty ones that are spread over fewer than ten atoms. The optical permittivity is from r²SCAN in VASP.", "check_against_measurements": {"summary": "Barriers for holes were compared with 18 photoemission values from three groups, mostly of simple oxides on GaN. A change of insulator within one group's values was 0.63 eV off, against 1.03 eV for predicting no change, but among the metal oxides alone it was hardly better than predicting no change. Barriers for electrons failed the same check (1.6 eV off, no better than no change), and oxynitrides, the interface's own dipole and the other properties are unchecked.", "properties": {"barrier for holes": {"bar": "missed, with an error in a change of 0.63 eV, where 0.5 was allowed and predicting no change gives 1.03", "least_change_taken_as_resolved": "0.65 eV"}}, "failed": {"barrier for electrons": "an error in a change of 1.63 eV, against a bar of 0.50 and 1.60 for predicting no change"}}, "known_limit": "Against 12 measured cases on GaN and SiC, ten of this method's conduction edges were within about 0.8 eV, as often high as low. MgO's was about 3 eV too low, and that of an oxide of Al and Ti 1.5 eV too high. So a change in the barrier for electrons between insulators was no better than predicting none.", "caveats": ["By our own rule, a cell is partly crystallised if its cations' strongest Bragg peak is over half a perfect crystal's. Glassy ones have 0.15 to 0.4 of it, and some lie between.", "The hybrid's gaps of these glasses can miss those of real films by about 2 eV either way. Silica's is 9.9 eV against a measured 8.9 (Afanas'ev and Stesmans, 2000), and MgO's barriers on GaN are 2.3 eV for holes and 0.1 for electrons, against a measured 1.2 and 2.8 (Supardan and colleagues, 2019)."], "quench_ps": 14.4, "partly_crystallised": false, "gap_ev": {"r2scan": 2.874, "hse06": 3.736, "dielectric_dependent_pbe0": 4.053, "dielectric_dependent_pbe0_with_vibrations": 3.858}, "cations": {"Sc": {"anions_around": 5.583, "median_bond_angstrom": 2.126}, "Zr": {"anions_around": 6.222, "median_bond_angstrom": 2.17}}, "largest_force_left_ev_angstrom": 0.033, "structure_from_learned_potential": {"lattice_angstrom": [[11.202, 0.0, 0.0], [0.0, 11.202, 0.0], [0.0, 0.0, 11.202]], "sites_fractional": [["O", 0.1602, 0.4498, 0.4601], ["Sc", 0.8467, 0.0781, 0.1194], ["O", 0.1928, 0.7129, 0.7922], ["O", 0.8146, 0.5604, 0.3983], ["Sc", 0.5229, 0.9549, 0.3612], ["Sc", 0.4169, 0.3836, 0.6258], ["N", 0.2093, 0.3134, 0.8076], ["Zr", 0.1346, 0.3615, 0.2949], ["Sc", 0.0749, 0.0286, 0.9824], ["O", 0.6486, 0.8597, 0.2708], ["O", 0.9303, 0.7853, 0.3012], ["Zr", 0.4774, 0.6873, 0.5728], ["Sc", 0.6404, 0.7998, 0.0926], ["O", 0.4328, 0.1558, 0.0014], ["O", 0.5449, 0.2606, 0.5393], ["O", 0.6026, 0.0021, 0.5105], ["Sc", 0.3612, 0.9862, 0.0321], ["Sc", 0.8182, 0.2959, 0.9612], ["N", 0.2969, 0.0381, 0.7275], ["N", 0.7656, 0.9595, 0.766], ["O", 0.1516, 0.3242, 0.1181], ["O", 0.0685, 0.7058, 0.1033], ["O", 0.9582, 0.3517, 0.4052], ["O", 0.4636, 0.6097, 0.7426], ["N", 0.6914, 0.1717, 0.0454], ["Sc", 0.312, 0.4804, 0.858], ["Sc", 0.1998, 0.6977, 0.9724], ["O", 0.2961, 0.0533, 0.1855], ["N", 0.5232, 0.9021, 0.9867], ["O", 0.7824, 0.6805, 0.1606], ["N", 0.4843, 0.5067, 0.5002], ["O", 0.0145, 0.945, 0.8314], ["O", 0.6525, 0.683, 0.5054], ["Sc", 0.474, 0.0033, 0.656], ["Sc", 0.8878, 0.1031, 0.7184], ["Sc", 0.9484, 0.1761, 0.4502], ["Zr", 0.0954, 0.3094, 0.9482], ["N", 0.1514, 0.8778, 0.5899], ["O", 0.2236, 0.8887, 0.9642], ["O", 0.0643, 0.6727, 0.4635], ["Sc", 0.4869, 0.7458, 0.8708], ["O", 0.5672, 0.3968, 0.1333], ["Sc", 0.8851, 0.5469, 0.771], ["Zr", 0.3423, 0.1842, 0.8282], ["O", 0.2715, 0.4891, 0.6721], ["N", 0.531, 0.8314, 0.6942], ["O", 0.6332, 0.6601, 0.9319], ["O", 0.0361, 0.0195, 0.4342], ["Sc", 0.3113, 0.2377, 0.1275], ["Sc", 0.1372, 0.0202, 0.2734], ["O", 0.3016, 0.6704, 0.5179], ["Sc", 0.1638, 0.6368, 0.6332], ["Sc", 0.0064, 0.8489, 0.4647], ["Sc", 0.5373, 0.3072, 0.9706], ["N", 0.7942, 0.9095, 0.0263], ["O", 0.1449, 0.5131, 0.9618], ["Sc", 0.116, 0.6705, 0.2755], ["Sc", 0.8661, 0.8319, 0.8593], ["O", 0.2139, 0.1414, 0.9684], ["Sc", 0.2752, 0.8419, 0.4569], ["N", 0.9617, 0.175, 0.9927], ["O", 0.536, 0.1388, 0.3102], ["Sc", 0.3227, 0.5129, 0.4058], ["Sc", 0.6818, 0.5397, 0.0727], ["O", 0.0111, 0.9762, 0.1459], ["N", 0.4765, 0.3626, 0.7972], ["N", 0.7164, 0.4515, 0.6659], ["Sc", 0.9191, 0.8045, 0.1245], ["Sc", 0.1818, 0.8915, 0.7683], ["O", 0.0485, 0.185, 0.6174], ["O", 0.0168, 0.5095, 0.2418], ["Sc", 0.3933, 0.2083, 0.4151], ["O", 0.6799, 0.4192, 0.9285], ["O", 0.165, 0.8456, 0.3214], ["O", 0.4517, 0.8184, 0.4395], ["Sc", 0.6435, 0.2469, 0.2092], ["Sc", 0.8502, 0.4234, 0.2838], ["Zr", 0.7616, 0.7399, 0.3526], ["Sc", 0.6775, 0.164, 0.4467], ["Sc", 0.6569, 0.2536, 0.6947], ["Sc", 0.9843, 0.5422, 0.044], ["N", 0.2767, 0.5869, 0.249], ["O", 0.8288, 0.4271, 0.1101], ["N", 0.3247, 0.3298, 0.2989], ["Zr", 0.4049, 0.5374, 0.1272], ["Sc", 0.6032, 0.5118, 0.7979], ["O", 0.6948, 0.354, 0.3596], ["N", 0.8013, 0.169, 0.5716], ["Sc", 0.1432, 0.356, 0.6408], ["N", 0.5386, 0.1195, 0.7803], ["N", 0.3671, 0.6323, 0.9745], ["O", 0.8124, 0.7181, 0.7209], ["O", 0.7806, 0.2046, 0.812], ["Sc", 0.1898, 0.0729, 0.5721], ["Zr", 0.6475, 0.0326, 0.9082], ["O", 0.9444, 0.4142, 0.8998], ["O", 0.3288, 0.0324, 0.4489], ["O", 0.553, 0.6363, 0.1605], ["Zr", 0.7118, 0.8435, 0.6359], ["O", 0.9146, 0.6612, 0.9283], ["O", 0.2958, 0.2549, 0.5677], ["Sc", 0.9837, 0.5184, 0.4842], ["Zr", 0.6638, 0.4824, 0.4947], ["O", 0.3679, 0.3831, 0.0173], ["O", 0.1005, 0.1908, 0.3194], ["O", 0.8237, 0.8485, 0.4891], ["O", 0.7991, 0.1538, 0.2874], ["N", 0.0182, 0.5114, 0.6581]]}, "structure_after_r2scan": {"lattice_angstrom": [[11.275, -0.065, 0.355], [-0.065, 10.994, -0.167], [0.355, -0.167, 11.396]], "sites_fractional": [["O", 0.1571, 0.4483, 0.4563], ["Sc", 0.8402, 0.0773, 0.113], ["O", 0.1923, 0.7125, 0.7834], ["O", 0.8131, 0.5589, 0.4028], ["Sc", 0.5092, 0.9674, 0.386], ["Sc", 0.4238, 0.3681, 0.613], ["N", 0.2179, 0.3034, 0.7936], ["Zr", 0.1343, 0.3699, 0.2871], ["Sc", 0.0799, 0.0302, 0.9835], ["O", 0.6314, 0.8571, 0.2955], ["O", 0.9265, 0.7797, 0.3041], ["Zr", 0.4711, 0.6855, 0.5904], ["Sc", 0.6341, 0.8078, 0.1173], ["O", 0.4344, 0.1525, 0.9978], ["O", 0.5845, 0.2935, 0.5466], ["O", 0.5955, 0.0316, 0.5144], ["Sc", 0.3628, 0.9866, 0.0391], ["Sc", 0.8223, 0.2943, 0.9591], ["N", 0.3126, 0.0367, 0.7191], ["N", 0.7764, 0.9515, 0.7743], ["O", 0.135, 0.318, 0.1156], ["O", 0.0764, 0.7085, 0.1067], ["O", 0.9552, 0.346, 0.3864], ["O", 0.4578, 0.6036, 0.754], ["N", 0.6867, 0.1719, 0.0365], ["Sc", 0.3217, 0.4829, 0.848], ["Sc", 0.1974, 0.7022, 0.9651], ["O", 0.2917, 0.0726, 0.188], ["N", 0.5244, 0.9009, 0.0019], ["O", 0.7658, 0.6845, 0.1766], ["N", 0.4817, 0.5074, 0.5023], ["O", 0.0234, 0.9349, 0.8426], ["O", 0.6456, 0.682, 0.5152], ["Sc", 0.4926, 0.986, 0.6617], ["Sc", 0.891, 0.0989, 0.7105], ["Sc", 0.9662, 0.1822, 0.4641], ["Zr", 0.0998, 0.3108, 0.9375], ["N", 0.1423, 0.8959, 0.5869], ["O", 0.2332, 0.8934, 0.9572], ["O", 0.0604, 0.6729, 0.4694], ["Sc", 0.4919, 0.7429, 0.8886], ["O", 0.5606, 0.3982, 0.1216], ["Sc", 0.8779, 0.5227, 0.7671], ["Zr", 0.3554, 0.1823, 0.8272], ["O", 0.2734, 0.4863, 0.6639], ["N", 0.5484, 0.8205, 0.7172], ["O", 0.6347, 0.6514, 0.928], ["O", 0.9946, 0.018, 0.3999], ["Sc", 0.3029, 0.2469, 0.1061], ["Sc", 0.1258, 0.0182, 0.2728], ["O", 0.3017, 0.6692, 0.5198], ["Sc", 0.1587, 0.6271, 0.6311], ["Sc", 0.0003, 0.853, 0.4626], ["Sc", 0.5445, 0.3029, 0.9633], ["N", 0.7901, 0.9062, 0.0376], ["O", 0.1474, 0.5085, 0.9558], ["Sc", 0.1123, 0.6747, 0.2741], ["Sc", 0.8723, 0.8307, 0.8738], ["O", 0.2182, 0.147, 0.9637], ["Sc", 0.2674, 0.8374, 0.4602], ["N", 0.9631, 0.1752, 0.9863], ["O", 0.5197, 0.1439, 0.3163], ["Sc", 0.3238, 0.513, 0.4068], ["Sc", 0.6782, 0.5417, 0.0678], ["O", 0.0089, 0.9794, 0.1417], ["N", 0.4804, 0.3553, 0.7889], ["N", 0.7276, 0.4609, 0.6652], ["Sc", 0.9145, 0.7972, 0.1264], ["Sc", 0.1847, 0.8922, 0.7632], ["O", 0.0564, 0.1784, 0.6157], ["O", 0.0157, 0.5123, 0.2384], ["Sc", 0.3402, 0.1927, 0.3602], ["O", 0.6865, 0.4173, 0.9182], ["O", 0.1592, 0.8503, 0.3264], ["O", 0.4422, 0.8496, 0.508], ["Sc", 0.6272, 0.2466, 0.2071], ["Sc", 0.848, 0.4248, 0.2766], ["Zr", 0.7564, 0.7407, 0.363], ["Sc", 0.6868, 0.1737, 0.4396], ["Sc", 0.6693, 0.2536, 0.695], ["Sc", 0.9867, 0.5403, 0.0454], ["N", 0.2754, 0.5968, 0.2601], ["O", 0.8267, 0.4338, 0.1055], ["N", 0.3248, 0.3495, 0.2652], ["Zr", 0.3952, 0.5352, 0.1266], ["Sc", 0.6033, 0.5097, 0.7971], ["O", 0.6891, 0.3596, 0.3455], ["N", 0.8081, 0.1672, 0.5666], ["Sc", 0.1492, 0.3541, 0.6354], ["N", 0.5514, 0.1155, 0.7857], ["N", 0.359, 0.6339, 0.9781], ["O", 0.833, 0.7031, 0.7396], ["O", 0.7984, 0.2162, 0.8018], ["Sc", 0.2144, 0.0803, 0.5781], ["Zr", 0.6465, 0.0264, 0.911], ["O", 0.9504, 0.4157, 0.8973], ["O", 0.3179, 0.0196, 0.4285], ["O", 0.5395, 0.641, 0.1509], ["Zr", 0.7276, 0.8148, 0.6592], ["O", 0.9122, 0.6751, 0.9653], ["O", 0.3043, 0.2538, 0.5362], ["Sc", 0.9774, 0.514, 0.4844], ["Zr", 0.6608, 0.473, 0.4983], ["O", 0.3666, 0.3836, 0.0018], ["O", 0.1433, 0.1946, 0.3511], ["O", 0.8216, 0.8428, 0.5036], ["O", 0.775, 0.1545, 0.2671], ["N", 0.0174, 0.4954, 0.6528]]}, "run_times": ["r²SCAN and HSE06 on the channel's crystal in our DFT code (8 atoms): 8 s on 16 vCPUs (Intel Xeon).", "melt, quench and vibrations of the glass with PET-MAD, 6 runs (108 atoms): 1,032 to 2,112 s each on 4 vCPUs (AMD EPYC, Intel Xeon).", "r²SCAN relaxation of the glass in our DFT code, 6 runs (108 atoms): 153 to 685 s each on 16 vCPUs (Intel Xeon).", "levels of the glass in our DFT code, once with HSE06 and twice with dielectric-dependent PBE0, 6 runs (108 atoms): 438 to 894 s each on 16 vCPUs (Intel Xeon).", "melt and quench of the insulator on the channel with PET-MAD, 10 runs (286 atoms): 1,206 to 2,056 s each on 16 vCPUs (AMD EPYC, Intel Xeon).", "r²SCAN relaxation of the stack in our DFT code, 10 runs (382 atoms): 222 to 568 s each on 16 vCPUs (Intel Xeon)."]}